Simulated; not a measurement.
{"formula": "ZrSiS", "space_group": "P4/nmm", "property": "sound speeds, the Debye temperature, and rough estimates of the thermal conductivity", "method": {"name": "Christoffel's equation for sound, starting from the crystal as relaxed in PBEsol", "program": "dft", "run_in": "PBEsol", "by_quantity": ["Debye temperature, longitudinal speed of sound, transverse speed of sound: PBEsol, from the elastic constants"], "in_general": "The elastic constants, from strained cells in the ground state's own method, give the speeds and the Debye temperature. Cahill's model gives the conductivity of a glass, and Slack's formula a rough one for the crystal, with no scattering calculated and the anharmonicity guessed from Poisson's ratio. In our test on 51 measured crystals, with r²SCAN's elastic constants, Slack's was typically off by a factor of 2.6, either way. The ground state's own program gives the stresses. Our own scripts fit the elastic constants to them, and apply the published formulas."}, "structure": {"origin_choice": 2, "cell": {"a": 3.517, "c": 8.037}, "sites": [["Zr", "2c", 0.25, 0.25, 0.2707], ["Si", "2a", 0.75, 0.25, 0], ["S", "2c", 0.25, 0.25, 0.6205]], "relaxed_in": "PBEsol", "starting_structure": "a measured one from the Crystallography Open Database"}, "values": {"longitudinal_sound_speed_of_a_polycrystal_in_km/s": 7.31, "shear_sound_speed_of_a_polycrystal_in_km/s": 4.38, "Debye_mean_of_the_sound_speeds_in_km/s": 4.83, "highest_sound_speed_in_any_direction_in_km/s": 7.92, "lowest_sound_speed_in_any_direction_in_km/s": 4.07, "acoustic_impedance_of_a_polycrystal_in_MRayl": 37.0, "Debye_temperature_from_the_elastic_constants_in_K": 564, "least_lattice_thermal_conductivity_at_300_K_by_Cahill's_model_in_W/(m_K)": 1.13, "lattice_thermal_conductivity_at_300_K_by_Slack's_formula_in_W/(m_K)": null}, "notes_on_the_results": {"notes": ["Sound, from the elastic constants by the DFT code's PBEsol: in a polycrystal 7.31 km/s lengthwise and 4.38 in shear, from a bulk modulus of 141 GPa, a shear modulus of 97.1 GPa and a density of 5.06 g/cm³. Its acoustic impedance is 37.0 MRayl.", "The three waves' speeds in km/s are 7.35, 5.24 and 4.21 along a; 6.75, 4.21 and 4.21 along c. Over all directions they range from 4.07 to 7.92.", "Debye temperature: 564 K, from a mean speed of 4.83 km/s, which is over the single crystal's directions and weights the slowest waves most.", "Cahill's model gives 1.13 W/(m K) at 300 K for the conductivity that its lattice would have as a glass, which is roughly the least that it could have.", "In PBEsol it is a metal, whose electrons carry and scatter heat, so Slack's estimate is left out."]}, "run_times": {"this_calculation": ["PBEsol relaxation in a fixed cell for the elastic constants, 4 runs (6 atoms, 3,249 k-points): from 13 s (3 steps) to 41 s (5 steps) on 16 vCPUs (AMD EPYC), summing to 1.9 min."]}}